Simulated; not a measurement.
{"material": "amorphous Ta₅₉Nb₃₆Ba₅ oxide", "family": "optical oxide films and glasses", "design": {"base": "Ta", "second": "Ba", "second_percent": 5, "third": "Nb", "third_percent": 36, "fourth": null, "fourth_percent": 0}, "nominal_atomic_percent": {"Ba": 1.46, "Nb": 10.51, "O": 70.8, "Ta": 17.23}, "method": "The learned potential PET-MAD-S 1.6 cooled 6 melts of about 101 atoms (starting temperature 4000 to 4400 K) at 88 to 98 K/ps, with its pressure corrected to DFT's, to 45% of their starting temperature, and then to 300 K in a few ps. r²SCAN+rVV10 then relaxed each glass's atoms and volume at 0 K. Springs kept the hot anions from pairing. So fast a quench leaves more disorder than a real glass has, and the composition may really crystallise or unmix. VASP then calculated the cells in r²SCAN+rVV10 at one k-point, without spin. A cell counts as relaxed if no force is over 0.15 eV/Å. A learned potential proposes how the ions follow a strain or a field, and directions in which it slides are pinned. That can leave one cell's modulus a fifth too high. The moduli are Voigt's averages, an upper bound. Neighbours are counted within 1.32 times the cation's usual distance to its three nearest anions, and their means are over the cations. The mean bond length averages each kind of bond's median. The formation energy is from the elements' crystals and molecules, whose runs had their own cutoff and k-meshes, with no correction. The electrons' responses are plain r²SCAN's. The spectrum is of independent electrons on a finer mesh, with the empty bands raised by HSE06's shift. Tauc's line is fitted where α is 30,000 to 200,000 per cm, and no gap is given where it ends well below the cells' lowest transitions. The index is at 633 nm, from ε∞ in a finite field, with that spectrum's dispersion.", "check_against_measurements": {"summary": "Against measurements on dense films and bulk glasses of oxides and oxynitrides, this method's mean error, and its root-mean-square error in a change, were: density 1% low and 5% (45 cases); Young's modulus 18% low and 21% (29 cases); index 1% high and 3% (34 cases); dielectric constant κ 3% low and 37% (76 cases); Tauc gap 13% low and 23% (31 cases, and 1 with no value). Over amorphous materials of all sorts, they were 1% high and 2% for 50 bond lengths, and 1% high and 13% for 53 coordination numbers. No formation energy or thermal conductivity was compared.", "properties": {"density": {"bar": "met", "least_change_taken_as_resolved": "12%"}, "Young's modulus": {"bar": "missed, with an error in a change of 21% (23% among films), against a bar of 11% and 64% for predicting no change", "least_change_taken_as_resolved": "26%"}, "refractive index": {"bar": "missed, with an error in a change of 4.1% among films, against a bar of 3.5% and 19% for predicting no change", "least_change_taken_as_resolved": "7%"}, "dielectric constant κ": {"bar": "missed, with an error in a change of 37% (45% among films), against a bar of 15% and 90% for predicting no change", "least_change_taken_as_resolved": "57%"}, "Tauc gap": {"bar": "missed, with an error in a change of 23%, against a bar of 9% and 39% for predicting no change", "least_change_taken_as_resolved": "26%"}, "mean bond length": {"bar": "missed, with an error in a change of 2.7% among films, against a bar of 2% and 22% for predicting no change", "least_change_taken_as_resolved": "4%"}, "mean coordination number": {"bar": "missed, with an error in a change of 13% (15% among films), against a bar of 10% and 69% for predicting no change", "least_change_taken_as_resolved": "17%"}}}, "density_g_per_cm3": {"mean": 6.311, "standard_error": 0.078, "cells": 6}, "youngs_modulus_gpa": {"mean": 85.047, "standard_error": 6.77, "cells": 6}, "refractive_index": {"mean": 2.126, "standard_error": 0.023, "cells": 4}, "static_dielectric_constant": {"mean": 21.379, "standard_error": 1.981, "cells": 4}, "tauc_gap_ev": {"mean": 4.388, "standard_error": 0.051, "cells": 4}, "mean_coordination": {"mean": 5.853, "standard_error": 0.052, "cells": 6}, "mean_bond_length_angstrom": {"mean": 2.035, "standard_error": 0.007, "cells": 6}, "formation_energy_ev_per_atom": {"mean": -2.981, "standard_error": 0.004, "cells": 6}, "reuss_lower_bound_on_youngs_modulus_gpa": 75.317, "neighbours": {"Ba": {"O": {"number": 8.111, "median_distance_angstrom": 2.864}}, "Nb": {"O": {"number": 5.672, "median_distance_angstrom": 1.968}}, "O": {"Ba": {"number": 0.17, "median_distance_angstrom": 2.864}, "Nb": {"number": 0.846, "median_distance_angstrom": 1.968}, "Ta": {"number": 1.399, "median_distance_angstrom": 1.975}}, "Ta": {"O": {"number": 5.769, "median_distance_angstrom": 1.975}}}, "spectrum": {"note": "Near and below the gap it includes the defect states that so fast a quench leaves.", "photon_energy_ev": [3.4, 3.9, 4.4, 4.9, 5.4, 5.9, 6.4, 6.9, 7.4], "epsilon_2": [0.0, 0.0, 0.044, 0.877, 2.904, 4.558, 5.363, 5.471, 5.152]}, "notes_on_the_results": {"remarks": ["HSE06's highest filled and lowest empty levels at Γ, which may be a defect's, lie 4.43, 4.32, 4.07, 4.39 eV apart in the cells. It puts the six levels on each side of the gap 1.06 eV further apart, on average, than r²SCAN does.", "Tauc's line is fitted to the cells' mean r²SCAN spectrum of independent electrons, raised by that much, where α is 30,000 to 200,000 cm⁻¹. α first reaches 10,000 cm⁻¹ at 4.55 eV and 100,000 cm⁻¹ at 5.00 eV.", "The cells' own indices are 2.157, 2.097, 2.172, 2.078, and those cells' mean density is 6.383 g/cm³."]}, "run_times": ["melt and quench on the learned potential PET-MAD-S 1.6 (with VASP's single points, to correct its pressure), 6 runs (100 to 102 atoms): 6,386 to 9,798 s each on 4 vCPUs (AMD EPYC, Intel Xeon).", "r²SCAN+rVV10 relaxation in VASP, 6 runs (100 to 102 atoms): 837 to 1,450 s each on 16 vCPUs (AMD EPYC).", "r²SCAN response to a field in VASP, 4 runs (100 to 102 atoms): 2,806 to 4,291 s each on 16 vCPUs (AMD EPYC).", "r²SCAN+rVV10 force constants in VASP, 4 runs (100 to 102 atoms): 573 to 1,289 s each on 16 vCPUs (AMD EPYC, Intel Xeon).", "r²SCAN+rVV10 elastic constants in VASP, 6 runs (100 to 102 atoms): 946 to 1,542 s each on 16 vCPUs (AMD EPYC, Intel Xeon).", "HSE06 levels in VASP, 4 runs (100 to 102 atoms): 459 to 495 s each on 16 vCPUs (AMD EPYC).", "r²SCAN optical spectrum in VASP, 4 runs (100 to 102 atoms): 801 to 1,550 s each on 16 vCPUs (AMD EPYC, Intel Xeon)."]}